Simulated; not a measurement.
{"formula": "Zn3O(SO4)2", "space_group": "Cmcm", "property": "phonon spectrum", "method": {"name": "harmonic phonons by finite displacements in r²SCAN", "program": "Our DFT code for the forces and phonopy 4.13 for the interpolation, with our own scripts for the force constants and sums", "known_error": "In our tests of r²SCAN, 11 of 136 crystals with a measured structure had an imaginary mode, and in 7 crystals whose lowest mode was at 20i to 73i cm⁻¹, VASP's lay within 9 cm⁻¹ of it."}, "notes": ["The force constants are from frozen waves at 6 distinct wavevectors, on a superlattice that is at least 13 Å across.", "The LO–TO splitting is from Born charges and ε∞ found by perturbation theory in our DFT code with r²SCAN.", "The optical frequencies at Γ are without the shift of the longitudinal modes.", "The zone's boundary is listed only where a wave doubles the cell.", "The dispersion's lines are in the reciprocal axes of the conventional cell, and run from Γ up to the wave that doubles the primitive cell. A point with * is interpolated, which is least sure for the lowest branches, and can make a real mode imaginary. At ζ = 0 the longitudinal modes have their shift for that direction.", "A negative frequency is an imaginary one.", "Wavevectors q are in the reciprocal axes of the conventional cell.", "The remaining notes are on the crystal's structure and ground state.", "The gap in r²SCAN is typically 20 to 30% too narrow, by our tests."], "caution": "Some of these results are doubtful; see the notes after them.", "structure": {"cell": {"a": 14.119, "b": 7.375, "c": 6.653}, "sites": [["Zn", "4a", 0, 0, 0], ["Zn", "8g", 0.121, 0.2591, 0.25], ["S", "8g", 0.1463, 0.6956, 0.25], ["O", "4c", 0, 0.1257, 0.25], ["O", "8g", 0.0996, 0.5176, 0.25], ["O", "8g", 0.2492, 0.6677, 0.25], ["O", "16h", 0.1158, 0.2001, 0.5702]], "relaxed_in": "r²SCAN", "starting_structure": "a calculated one from the Materials Cloud three-dimensional crystals database, as copied in the data set Massive Atomic Diversity"}, "values": {"has_imaginary_modes": true, "most_imaginary_frequency_cm-1": -39, "most_imaginary_at": "Γ", "highest_frequency_cm-1": 1290, "optical_frequencies_at_gamma_cm-1": [-39, -22, 38, 50, 62, 66, 86, 94, 97, 98, 100, 103, 105, 120, 122, 126, 133, 138, 141, 144, 155, 155, 164, 164, 195, 199, 205, 214, 225, 232, 234, 245, 245, 246, 262, 278, 280, 291, 318, 393, 395, 405, 419, 445, 474, 480, 482, 495, 506, 510, 517, 569, 579, 586, 587, 605, 606, 610, 613, 621, 638, 646, 651, 652, 652, 1015, 1016, 1018, 1029, 1050, 1064, 1070, 1098, 1126, 1139, 1147, 1155, 1179, 1184, 1197, 1204], "highest_longitudinal_frequency_at_gamma_cm-1": 1290, "frequencies_at_zone_boundary_cm-1": {"q = (1, 0, 0)": [-30, 23, 30, 48, 55, 59, 64, 64, 71, 85, 88, 96, 96, 105, 105, 117, 127, 128, 131, 134, 136, 139, 142, 145, 159, 166, 171, 184, 187, 202, 226, 230, 232, 234, 239, 247, 254, 259, 264, 294, 311, 314, 386, 400, 412, 413, 442, 466, 476, 494, 501, 507, 513, 547, 567, 578, 586, 597, 603, 607, 614, 614, 620, 640, 645, 649, 652, 657, 1013, 1018, 1024, 1024, 1050, 1065, 1074, 1093, 1131, 1136, 1139, 1165, 1168, 1181, 1204, 1290], "q = (1/2, 1/2, 0)": [-15, 21, 42, 43, 54, 55, 64, 65, 77, 80, 87, 89, 91, 97, 104, 107, 119, 120, 129, 132, 137, 141, 148, 149, 151, 158, 173, 174, 191, 228, 228, 231, 231, 234, 240, 243, 244, 277, 278, 286, 301, 322, 392, 393, 412, 415, 450, 469, 477, 486, 500, 512, 514, 530, 564, 582, 588, 592, 602, 607, 608, 614, 621, 638, 645, 652, 653, 655, 1016, 1017, 1022, 1023, 1052, 1066, 1070, 1093, 1127, 1129, 1148, 1153, 1179, 1185, 1222, 1274], "q = (0, 0, 1/2)": [22, 22, 57, 57, 63, 63, 76, 76, 84, 84, 95, 95, 96, 96, 110, 110, 125, 125, 134, 134, 139, 139, 152, 152, 169, 169, 190, 190, 195, 195, 219, 219, 228, 228, 249, 249, 257, 257, 280, 280, 301, 301, 400, 400, 407, 407, 465, 465, 480, 480, 494, 494, 509, 509, 585, 585, 593, 593, 606, 606, 616, 616, 636, 636, 643, 643, 653, 653, 1017, 1017, 1022, 1022, 1053, 1053, 1118, 1118, 1138, 1138, 1166, 1166, 1189, 1189, 1194, 1194], "q = (1, 0, 1/2)": [48, 48, 59, 59, 61, 61, 81, 81, 93, 93, 96, 96, 97, 97, 111, 111, 120, 120, 133, 133, 143, 143, 145, 145, 170, 170, 177, 177, 200, 200, 208, 208, 233, 233, 241, 241, 264, 264, 275, 275, 302, 302, 400, 400, 409, 409, 467, 467, 471, 471, 502, 502, 517, 517, 586, 586, 589, 589, 611, 611, 613, 613, 635, 635, 643, 643, 652, 652, 1018, 1018, 1020, 1020, 1067, 1067, 1078, 1078, 1143, 1143, 1155, 1155, 1173, 1173, 1234, 1234], "q = (1/2, 1/2, 1/2)": [62, 62, 66, 66, 68, 68, 72, 72, 80, 80, 95, 95, 101, 101, 104, 104, 116, 116, 123, 123, 142, 142, 153, 153, 172, 172, 175, 175, 199, 199, 205, 205, 234, 234, 241, 241, 271, 271, 285, 285, 301, 301, 400, 400, 408, 408, 472, 472, 475, 475, 499, 499, 512, 512, 587, 587, 588, 588, 608, 608, 612, 612, 635, 635, 643, 643, 653, 653, 1016, 1016, 1020, 1020, 1057, 1057, 1079, 1079, 1139, 1139, 1147, 1147, 1198, 1198, 1229, 1229]}, "dispersion_cm-1": {"(ζ, 0, 0)": {"ζ = 0": [-39, -22, 0, 0, 0, 38, 50, 62, 66, 86, 94, 97, 98, 100, 103, 105, 120, 122, 126, 133, 141, 144, 155, 155, 164, 164, 172, 195, 199, 205, 225, 230, 233, 235, 245, 245, 246, 262, 278, 291, 298, 318, 393, 395, 405, 419, 445, 476, 480, 482, 495, 506, 510, 553, 569, 579, 585, 587, 606, 610, 612, 613, 621, 638, 651, 652, 652, 652, 1015, 1016, 1019, 1029, 1050, 1064, 1070, 1098, 1126, 1139, 1147, 1155, 1179, 1184, 1197, 1290], "ζ = 1/2*": [-17, -7, 24, 37, 47, 54, 54, 58, 81, 85, 88, 92, 94, 97, 99, 110, 125, 126, 127, 128, 141, 147, 148, 151, 163, 164, 166, 189, 191, 200, 227, 228, 240, 241, 243, 243, 247, 257, 279, 291, 305, 313, 389, 397, 409, 417, 443, 471, 477, 490, 498, 507, 512, 550, 568, 579, 586, 591, 606, 607, 612, 614, 621, 639, 649, 650, 652, 656, 1013, 1017, 1020, 1027, 1050, 1065, 1072, 1096, 1130, 1133, 1147, 1156, 1176, 1186, 1199, 1290], "ζ = 1": [-30, 23, 30, 48, 55, 59, 64, 64, 71, 85, 88, 96, 96, 105, 105, 117, 127, 128, 131, 134, 136, 139, 142, 145, 159, 166, 171, 184, 187, 202, 226, 230, 232, 234, 239, 247, 254, 259, 264, 294, 311, 314, 386, 400, 412, 413, 442, 466, 476, 494, 501, 507, 513, 547, 567, 578, 586, 597, 603, 607, 614, 614, 620, 640, 645, 649, 652, 657, 1013, 1018, 1024, 1024, 1050, 1065, 1074, 1093, 1131, 1136, 1139, 1165, 1168, 1181, 1204, 1290]}, "(0, ζ, 0)": {"ζ = 0": [-39, -22, 0, 0, 0, 38, 50, 62, 66, 86, 94, 97, 100, 100, 103, 105, 120, 122, 126, 138, 141, 144, 152, 155, 155, 164, 167, 195, 199, 205, 214, 225, 233, 235, 245, 246, 257, 278, 280, 281, 291, 329, 393, 395, 405, 419, 445, 474, 480, 482, 495, 506, 517, 535, 569, 579, 585, 587, 605, 606, 610, 618, 621, 638, 646, 652, 652, 657, 1015, 1018, 1019, 1029, 1050, 1064, 1070, 1098, 1126, 1139, 1147, 1173, 1179, 1184, 1204, 1270], "ζ = 1/2*": [-35, 32, 37, 43, 47, 54, 59, 65, 72, 78, 87, 93, 95, 98, 105, 105, 117, 122, 129, 134, 135, 147, 148, 151, 153, 162, 164, 186, 191, 219, 223, 225, 233, 237, 240, 245, 247, 274, 283, 283, 301, 325, 390, 396, 410, 416, 451, 468, 481, 482, 501, 511, 517, 527, 564, 582, 590, 592, 602, 605, 610, 613, 621, 639, 648, 649, 652, 657, 1015, 1019, 1021, 1024, 1052, 1067, 1070, 1093, 1123, 1136, 1137, 1163, 1172, 1200, 1211, 1273], "ζ = 1": [-30, 23, 30, 48, 55, 59, 64, 64, 71, 85, 88, 96, 96, 105, 105, 117, 127, 128, 131, 134, 136, 139, 142, 145, 159, 166, 171, 184, 187, 202, 226, 230, 232, 234, 239, 247, 254, 259, 264, 294, 311, 314, 386, 400, 412, 413, 442, 466, 476, 494, 501, 507, 513, 547, 567, 578, 586, 597, 603, 607, 614, 614, 620, 640, 645, 649, 652, 657, 1013, 1018, 1024, 1024, 1050, 1065, 1074, 1093, 1131, 1136, 1139, 1165, 1168, 1181, 1204, 1290]}, "(0, 0, ζ)": {"ζ = 0": [-39, -22, 0, 0, 0, 39, 50, 62, 66, 86, 94, 98, 100, 103, 105, 105, 120, 122, 126, 133, 138, 144, 155, 155, 164, 164, 194, 199, 205, 214, 217, 225, 233, 235, 245, 245, 262, 275, 278, 280, 291, 318, 393, 395, 405, 419, 445, 474, 480, 482, 495, 506, 510, 517, 569, 582, 585, 587, 605, 606, 610, 613, 621, 638, 646, 651, 652, 678, 1015, 1016, 1018, 1029, 1050, 1070, 1098, 1126, 1139, 1147, 1155, 1171, 1179, 1184, 1197, 1204], "ζ = 1/4*": [-21, -7, 32, 50, 50, 59, 60, 74, 74, 81, 90, 91, 98, 103, 106, 115, 120, 122, 126, 128, 137, 150, 156, 158, 165, 167, 179, 200, 201, 207, 220, 220, 229, 230, 247, 247, 263, 263, 278, 280, 295, 312, 396, 397, 403, 416, 451, 476, 477, 482, 494, 501, 506, 514, 585, 585, 586, 586, 606, 606, 608, 616, 620, 640, 645, 652, 653, 666, 1015, 1018, 1018, 1027, 1050, 1062, 1104, 1132, 1135, 1139, 1158, 1175, 1180, 1187, 1195, 1201], "ζ = 1/2": [22, 22, 57, 57, 63, 63, 76, 76, 84, 84, 95, 95, 96, 96, 110, 110, 125, 125, 134, 134, 139, 139, 152, 152, 169, 169, 190, 190, 195, 195, 219, 219, 228, 228, 249, 249, 257, 257, 280, 280, 301, 301, 400, 400, 407, 407, 465, 465, 480, 480, 494, 494, 509, 509, 585, 585, 593, 593, 606, 606, 616, 616, 636, 636, 643, 643, 653, 653, 1017, 1017, 1022, 1022, 1053, 1053, 1118, 1118, 1138, 1138, 1166, 1166, 1189, 1189, 1194, 1194]}}, "density_of_states": {"bin_width_cm-1": 100, "percent_of_modes": [15, 18, 14, 4, 9, 9, 12, 0, 0, 0, 9, 7, 2], "percent_imaginary": 0.4}, "mean_frequency_cm-1": null, "zero_point_energy_meV_per_atom": null, "vibrational_entropy_J_per_K_mol_atoms": null, "isochoric_heat_capacity_J_per_K_mol_atoms": null}, "ground_state": {"method": "r²SCAN", "program": "our DFT code", "energy_above_hull_meV_per_atom": 7, "magnetic_order": "none"}, "notes_on_the_results": {"notes": ["There are imaginary modes at 3 of the 6 wavevectors that were calculated. The lowest calculated mode is 39i cm⁻¹ at Γ. It has 99% of its kinetic energy on O. O moves furthest. So the crystal would distort at 0 K, unless zero-point motion prevents it. Heat can make such a structure stable, which harmonic phonons can't show.", "The sums over the modes don't count as values, since they need every mode to be real. With every imaginary mode, which is 0.4% of all, taken as a real one of the same size, the sums over the zone give a mean frequency of 457 cm⁻¹, a zero-point energy of 85.0 meV per atom, and at 298 K an entropy of 21.1 and a heat capacity of 16.9 J/(K·mol of atoms). The lowest gap in the spectrum runs from 329 to 386 cm⁻¹."]}, "run_times": {"this_property": ["Our DFT code, r²SCAN single point (28 atoms, 48 k-points): 27 s on 4 vCPUs (AMD EPYC).", "Our DFT code, r²SCAN single point, 114 runs: from 11 s (28 atoms, 48 k-points) to 53 s (56 atoms, 24 k-points) on 16 vCPUs (AMD EPYC), summing to 51 min.", "Our DFT code, r²SCAN DFPT permittivity and Born charges with their ground state (28 atoms, 36 k-points, further k-points of its own for the field's response): 22 s on 16 vCPUs (AMD EPYC).", "phonopy, phonon spectrum and thermal properties from given force constants (28 atoms): 10 s on 4 vCPUs (AMD EPYC).", "phonopy, phonon density of states from given force constants (28 atoms): 4 s on 4 vCPUs (AMD EPYC).", "phonopy, phonon dispersion from given force constants (28 atoms): 2 s on 4 vCPUs (AMD EPYC).", "Together these used 14 vCPU-hours."]}}